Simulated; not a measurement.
{"formula": "DyCr2Ge2", "space_group": "I4/mmm", "property": "plasma frequency and Fermi velocity", "method": {"name": "r²SCAN", "program": "Our DFT code and BoltzTraP2 26.3.1", "known_error": "In our tests on 28 metals, its plasma frequencies missed the measured ones by 13% in the median and were mostly too high, most of all in the magnets Fe and FeSn, at 1.7 and 2.6 times the measured."}, "notes": ["BoltzTraP2 interpolated the bands from 210 irreducible k-points. The sums over the Fermi surface are at 300 K, without spin–orbit coupling. The plasma frequency is Drude's, unscreened. All electrons are taken to have one mean free path λ, which isn't calculated. Correlations that make electrons heavier are left out.", "These are the figures of the magnetic order that is given, and can change much with that order.", "The remaining notes are on the crystal's structure and ground state.", "Dy is calculated as trivalent, with its 4f electrons held in the core, so their moment and levels are left out. Its PAW file is pslibrary's, regenerated with an added f projector that was set by agreement with VASP.", "r²SCAN can give a metal moments that are too large, or that the real one lacks, and can choose the wrong order.", "r²SCAN's large moments on Cr made several metals' volumes over 5% too large in our tests."], "values": {"plasma_frequency_eV": 3.17, "rms_fermi_velocity_1e5_m_per_s": 4.03, "resistivity_times_mean_free_path_1e-16_ohm_m2": 21.4, "lowest_plasma_frequency_eV": 2.74, "highest_plasma_frequency_eV": 3.37, "resistivity_times_mean_free_path_along_best_axis_1e-16_ohm_m2": 19.7, "resistivity_times_mean_free_path_along_worst_axis_1e-16_ohm_m2": 25.9}, "structure": {"cell": {"a": 4.034, "c": 11.024}, "sites": [["Dy", "2a", 0, 0, 0], ["Cr", "4d", 0, 0.5, 0.25], ["Ge", "4e", 0, 0, 0.3882]], "relaxed_in": "r²SCAN", "starting_structure": "a calculated one from the Materials Project"}, "ground_state": {"method": "r²SCAN", "program": "our DFT code", "energy_above_hull_meV_per_atom": 0, "magnetic_order_without_4f_moments": "antiferromagnetic"}, "notes_on_the_results": {"notes": ["The plasma frequency is 3.37 eV in the ab plane and 2.74 along c, with a root mean square of 3.17. On their own k-mesh, these sums have 0.43 states per eV and atom at the Fermi level.", "The resistivity times λ is 19.7 × 10⁻¹⁶ Ω m² in the ab plane and 25.9 along c, with a harmonic mean of 21.4."]}, "run_times": {"this_property": ["Our DFT code, r²SCAN single point with band energies (5 atoms, 972 k-points, bands at 89 k-points, spin-polarised): 41 s on 4 vCPUs (AMD EPYC).", "Our DFT code, r²SCAN single point with band energies, 2 runs (5 atoms, 972 k-points, spin-polarised): 15 s (bands at 210 k-points) and 24 s (bands at 320 k-points) on 16 vCPUs (AMD EPYC).", "BoltzTraP2, band interpolation and Boltzmann transport, 2 runs (5 atoms, 4 bands): 5 s (89 irreducible k-points) and 6 s (210 irreducible k-points) on 4 vCPUs (AMD EPYC).", "Together these used 14 vCPU-minutes."]}}